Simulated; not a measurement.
{"formula": "AgRh2Se4", "space_group": "Fd-3m", "property": "orbital make-up of the electronic states", "method": {"name": "r²SCAN, with Löwdin's projections of the states", "program": "our DFT code", "known_error": "In our tests on 61 crystals, our DFT code and VASP agreed within 0.05 eV on a centre and 1 point on a share nine times in ten, but another choice of orbitals often changes a share by 10 to 60% of itself, and typically moves a centre by 0.1 eV, or by 0.3 for an early metal's d and 0.7 for a metal's p."}, "notes": ["Our DFT code projects the states on free atoms' orbitals, made orthogonal by Löwdin's method, and our own script averages over energy, so counts and shares are approximate.", "A shell's centre is the mean energy of the middle 80% of its filled states, over all its element's atoms, and its marks are the means around their 10% and 90% points. Its count includes its share of the bonds, so a formally empty shell has one too.", "Energies are from the Fermi level, and states are counted down to −12 eV, or −17 for Se 4p. A shell may have gaps between its marks, so its centre is a mean and needn't be a level. Weight in a distant band can pull a mark far out, and the centre too.", "Densities of states are of both spins, and are converged to about 5%, except beside narrow peaks and in dips. Those at the Fermi level are averaged over about 0.1 eV, so beside a steep edge they take in its tail.", "The rest of the states lies in shells that aren't named, such as most elements' outer s, or in no orbital, as between the atoms. Most metals' empty p shells aren't projected on, so their neighbours' counts and shares take in part of that weight.", "These states are calculated without spin–orbit coupling, which would split Se 4p."], "values": {"filled_shells": {"Ag 4d": {"electrons_per_atom": 9.7, "centre_eV": -4.15, "lower_mark_eV": -5.3, "upper_mark_eV": -2.5}, "Rh 4d": {"electrons_per_atom": 8.0, "centre_eV": -2.51, "lower_mark_eV": -5.0, "upper_mark_eV": -0.8}, "Se 4p": {"electrons_per_atom": 4.4, "centre_eV": -3.47, "lower_mark_eV": -5.6, "upper_mark_eV": -0.7}}, "states_at_the_fermi_level_per_eV_per_atom": 0.74, "mean_states_per_eV_per_atom_in_ranges_from_the_fermi_level": {"−1.5 to 0 eV": 0.95, "−0.3 to 0 eV": 0.57, "0 to 0.3 eV": 0.47, "0 to 1.5 eV": 0.21}, "shares_at_the_fermi_level_percent": {"Se 4p": 65, "Rh 4d": 26, "Ag 4d": 6, "the rest": 3}, "states_at_the_fermi_level_per_eV_per_atom_of_its_element": {"Ag 4d": 0.33, "Rh 4d": 0.67, "Se 4p": 0.84}}, "structure": {"origin_choice": 2, "cell": {"a": 10.58}, "sites": [["Ag", "8a", 0.125, 0.125, 0.125], ["Rh", "16d", 0.5, 0.5, 0.5], ["Se", "32e", 0.2654, 0.2654, 0.2654]], "relaxed_in": "r²SCAN", "starting_structure": "a calculated one from the Open Quantum Materials Database"}, "ground_state": {"method": "r²SCAN", "program": "our DFT code", "energy_above_hull_meV_per_atom": 6, "magnetic_order": "none"}, "notes_on_the_results": {"notes": ["Within 1.5 eV of the Fermi level the density of states, per eV and atom and averaged over about 0.1 eV, is highest (2.10) at the lower end of that range. Unaveraged, it is under 0.002, as in a gap or a very light band, from about +0.17 to +0.82 eV."]}, "run_times": {"this_property": ["Our DFT code, r²SCAN single point with density of states (14 atoms, 6×6×6 k-mesh, 11×11×11 k-mesh for the density of states): 9 s on 16 vCPUs (AMD EPYC)."]}}